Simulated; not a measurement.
{"formula": "Pd4AuSe", "space_group": "C2/c", "property": "electric field gradients and quadrupole couplings", "method": {"name": "r²SCAN", "program": "dft", "known_error": "These runs use's own PAW data, which differ from the ground state's."}, "notes": ["The gradients are for atoms at rest. Vzz is the tensor's principal value of largest size. A coupling is the size of eQVzz/h, for the isotope's tabulated quadrupole moment Q (Stone, IAEA, INDC(NDS)-0833, 2021). A site's number counts its element's sites in the structure's order.", "Spin–orbit coupling is left out, which can move the gradients at and beside Au. In our tests it moved some heavy elements' by next to nothing, and Bi's in Bi₂Se₃ by over half."], "caution": "Some of these results are doubtful; see the notes after them.", "values": {"sites": {"Pd1": {"Vzz_1e21_V_per_m2": null}, "Pd2": {"Vzz_1e21_V_per_m2": null}, "Au": {"Vzz_1e21_V_per_m2": 3.22, "asymmetry": 0.4, "Vzz_axis": "towards a neighbouring Pd", "isotope": "197Au", "quadrupole_coupling_size_MHz": 42.6, "highest_NQR_line_MHz": 21.8}, "Se": {"Vzz_1e21_V_per_m2": -3.59, "asymmetry": 0.7}}}, "structure": {"cell": {"a": 14.102, "b": 5.287, "c": 5.43, "beta": 99.1}, "sites": [["Pd", "8f", 0.0824, 0.0936, 0.9323], ["Pd", "8f", 0.1672, 0.3621, 0.5777], ["Au", "4e", 0, 0.408, 0.25], ["Se", "4c", 0.25, 0.25, 0]], "relaxed_in": "r²SCAN", "starting_structure": "a calculated one from the Alexandria database"}, "ground_state": {"method": "r²SCAN", "program": "dft", "energy_above_hull_meV_per_atom": 94, "magnetic_order": "none"}, "notes_on_the_results": {"notes": ["In 10²¹ V/m², Vzz comes out as +6.46 (asymmetry 0.28) at Pd1 and +2.27 (asymmetry 0.76) at Pd2. That isn't given as a value, since it's what is left of large parts that cancel, on which our codes have disagreed.", "By Löwdin's projections in the DFT code, Au's d orbitals hold 9.75 electrons, and dxy + dx²−y² − (dxz + dyz)/2 − dz² is +0.02, with z along the axis of Vzz. These counts move charge from anions to cations, so they compare only between sites with like neighbours, and to about 0.03 electron. A positive imbalance makes Vzz more positive, but uneven p orbitals, which aren't counted, often outweigh it.", "The gradient at Au is less sure than the known error says. Those of linear gold(I) were 11 to 38% too small, and those of square-planar gold(III) up to 1.9 mm/s off, most of all where the measured one is near zero.", "At Se, a coarser mesh of k-points may change the gradient by up to a quarter, or by 0.04 × 10²¹ V/m² where it is small."]}, "run_times": {"this_property": ["r²SCAN single point with electric field gradients (12 atoms, 960 k-points): 40 s on 16 vCPUs (Intel Xeon).", "r²SCAN single point with electric field gradients on a coarser k-mesh as a check (12 atoms, 480 k-points): 2.4 min on 4 vCPUs (Intel Xeon).", "r²SCAN single point (12 atoms, 480 k-points): 34 s on 16 vCPUs (Intel Xeon).", "Together these used 29 vCPU-minutes."]}}